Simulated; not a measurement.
{"formula": "FeAl", "space_group": "P2_1/m", "property": "Bader charges", "method": {"name": "r²SCAN, with Bader's analysis of the density", "program": "our DFT code", "known_error": "In our tests on over 100 crystals, our DFT code's and VASP's mean charges of an element differed by 0.01 e in the median, and by about 0.3 e at most, in perchlorates, where our DFT code's match a calculation with all the electrons."}, "notes": ["Sites are numbered by element in the order of the structure's list, and are given only where an element's atoms differ by 0.05 e or more.", "A Bader charge is not an oxidation state: in a salt it's usually smaller, and in an alloy it also counts how the atoms share the space.", "Our own script averages the atoms' charges, and gives any maximum of the density on a bond between two like atoms of a non-metal or metalloid to those atoms.", "Electrons between the atoms, as in an electride, count as an atom's unless the density has a maximum there.", "The remaining notes are on the crystal's structure and ground state.", "r²SCAN puts the magnetic metals Cr, Fe and Co too low in energy beside many of their compounds, so one that has been made can seem unstable, most of all where that element is among its competing phases.", "r²SCAN can give a metal moments that are too large, or that the real one lacks, and can choose the wrong order."], "caution": "The crystal's structure or ground state is in some doubt; see the notes after the results.", "values": {"mean_charges_e": {"Fe": -1.25, "Al": 1.25}, "charges_of_unlike_sites_e": {"Fe1": -0.9, "Fe2": -1.61, "Al1": 1.31, "Al2": 1.2}, "mean_basin_volumes_Å3": {"Fe": 16.9, "Al": 8.5}}, "structure": {"cell": {"a": 4.837, "b": 4.186, "c": 5.065, "beta": 97.42}, "sites": [["Fe", "2e", 0.0867, 0.25, 0.4138], ["Fe", "2e", 0.6212, 0.25, 0.1645], ["Al", "2e", 0.1365, 0.25, 0.9191], ["Al", "2e", 0.6048, 0.25, 0.6593]], "relaxed_in": "r²SCAN", "starting_structure": "a calculated one from the Alexandria database"}, "ground_state": {"method": "r²SCAN", "program": "our DFT code", "energy_above_hull_meV_per_atom": 24, "magnetic_order": "antiferromagnetic"}, "notes_on_the_results": {"notes": ["The remaining notes are on the crystal's structure and ground state.", "The crystal's relaxation began in space group P2_13 with 8 atoms in the primitive cell, and didn't keep that symmetry.", "Another structure of this formula, one built by analogy with a form of FeGa, in space group R-3m, lies 13 meV per atom below the crystal.", "Against the structure on which the magnetic orders were first compared, the lowest one's relaxation strains the crystal by up to 11.9% and shifts atoms by up to 0.59 Å."]}, "run_times": {"this_property": ["Our DFT code, r²SCAN single point with Bader charges (16 atoms, 420 k-points, spin-polarised): 60 s on 16 vCPUs (AMD EPYC)."]}}